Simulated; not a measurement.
{"formula": "MoNi4", "space_group": "I4/m", "property": "surface energy and work function", "of": {"face": "(1 1 0)", "termination": "Ni, with Ni at 0.80 Å and Mo at 1.61 Å beneath it as cut"}, "method": {"name": "r²SCAN on a slab", "program": "dft", "known_error": "In our r²SCAN tests, work functions were 0.2 eV too low on average and up to 0.7 (37 faces of 16 crystals), and five elements' mean surface energies within 21% of measurement; compounds' are untested."}, "notes": ["The slab has no spin, so any moment that Ni would take up at the face is left out.", "The surface stress is rough: in our test on one face of a metal, it went from 0.8 to 1.9 N/m with the mesh and the thickness.", "The cut breaks 56.7 Ni–Ni (2.50 to 2.52 Å) and 14.2 Mo–Ni (2.54 Å) bonds per nm², for the two new faces together.", "The slab is bare and stoichiometric. A learned potential (PET-OMat) chose its cut and starting positions, from which r²SCAN relaxed it. A reconstruction may have been missed, and no other thickness was tried."], "structure": {"cell": {"a": 5.673, "c": 3.52}, "sites": [["Mo", "2a", 0, 0, 0], ["Ni", "8h", 0.1988, 0.4008, 0]], "relaxed_in": "r²SCAN", "starting_structure": "a measured one from the Crystallography Open Database", "slab": {"atoms": 20, "thickness_A": 16.0, "surface_cell": {"a": 3.52, "b": 4.38, "gamma": 66.3}}}, "values": {"surface_energy_J_per_m2": 2.83, "work_function_eV": 4.54, "tensile_surface_stress_averaged_over_directions_N_per_m": 1.3, "outer_atoms_move_out_from_slab_middle_A": {"Ni": -0.12}}, "ground_state": {"method": "r²SCAN", "program": "dft", "energy_above_hull_meV_per_atom": 6, "magnetic_order": "none"}, "run_times": {"this_property": ["The learned potential PET-OMat, first guess at the structure, which DFT may not use (5 atoms): 12 s on 4 vCPUs (AMD EPYC).", "The learned potential PET-OMat, screening and relaxations of candidate slabs, 3 runs (at most 112 atoms): from 24 s (1 face) to 1.9 min (15 faces) on 16 vCPUs (AMD EPYC), summing to 2.8 min.", "r²SCAN relaxation in a fixed cell, 3 runs (cell with vacuum, 4 steps): from 2.9 min (20 atoms, 121 k-points) to 5.9 min (30 atoms, 54 k-points) on 16 vCPUs (AMD EPYC), summing to 14 min.", "r²SCAN single point, 4 runs: from 21 s (5 atoms, 4,352 k-points) to 61 s (30 atoms, 117 k-points, cell with vacuum) on 16 vCPUs (AMD EPYC), summing to 3.0 min.", "r²SCAN single point, 2 runs (5 atoms): 59 s (3,718 k-points) and 64 s (3,744 k-points) on 4 vCPUs (AMD EPYC).", "Together these used 5.3 vCPU-hours.", "These runs were for 3 cuts of its faces together."]}}